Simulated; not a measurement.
{"formula": "Hg3ZrSe2Br6", "space_group": "P2_1/c", "property": "band gap", "method": {"name": "HSE06, without phonons or spin–orbit coupling, but for the values that name the coupling", "program": "dft", "known_error": "In our tests on 150 semiconductors to which it gave 1 to 4 eV, HSE06 missed the measured gap by 0.3 eV on average, and was up to about 1 eV too narrow in ionic ones."}, "notes": ["HSE06's band edges were sought on its k-mesh, at points where the ground state's bands lie at or near their edges, and where its own levels pointed to a narrower gap. So a place that symmetry doesn't fix is usually taken from those bands, and is only rough.", "The change that spin–orbit coupling makes to the gap is from HSE06 made self-consistent with it.", "Coordinates of k are in the reciprocal axes of the conventional cell."], "structure": {"cell": {"a": 6.949, "b": 7.567, "c": 13.576, "beta": 92.65}, "sites": [["Hg", "2a", 0, 0, 0], ["Hg", "4e", 0.0067, 0.1931, 0.2645], ["Zr", "2d", 0.5, 0, 0.5], ["Se", "4e", 0.1702, 0.5451, 0.6687], ["Br", "4e", 0.1724, 0.6456, 0.9378], ["Br", "4e", 0.3557, 0.0547, 0.6729], ["Br", "4e", 0.3688, 0.1953, 0.9342]], "relaxed_in": "r²SCAN+rVV10", "starting_structure": "a measured one from the Crystallography Open Database"}, "values": {"band_gap_eV": 3.04, "gap_type": "indirect", "valence_top_at": "near k = (0.1, 0, −0.34)", "conduction_bottom_at": "zone-boundary point k = (0.5, 0.5, −0.5)", "least_direct_gap_eV": 3.24, "least_direct_gap_at": "Γ", "band_gap_with_spin_orbit_eV": 3.0, "least_direct_gap_with_spin_orbit_eV": 3.21}, "ground_state": {"method": "r²SCAN+rVV10", "program": "dft", "energy_above_hull_meV_per_atom": 0, "band_gap_eV": 2.39, "band_gap_with_spin_orbit_eV": 2.35, "magnetic_order": "none"}, "run_times": {"this_property": ["HSE06 single point with band energies, 2 runs (24 atoms): 31 s (8 k-points, bands at 2 k-points) and 59 s (18 k-points, bands at 8 k-points) on 32 vCPUs (AMD EPYC).", "HSE06+SOC single point with band energies (24 atoms, 8 k-points, bands at 2 k-points): 2.2 min on 32 vCPUs (AMD EPYC).", "Together these used 2.0 vCPU-hours."]}}